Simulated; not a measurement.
{"formula": "CsRb2K2ReO6", "space_group": "C2/m", "property": "spin–orbit splittings at the band edges", "method": {"name": "r²SCAN with spin–orbit coupling", "program": "dft", "known_error": "In our tests on 11 semiconductors with no atom heavier than tellurium, r²SCAN's split-off energies were typically 5% under the measured ones (in Carrier and Wei, arXiv:cond-mat/0403409), while its gaps are usually too narrow, and its spin splittings have had only one test against measurement (Sakano et al., arXiv:1205.3005)."}, "notes": ["The bands, and so the gap, were made self-consistent with spin–orbit coupling, with no atom moved.", "The crystal has an inversion, which with time reversal keeps every level twofold, so no band's spins are split.", "Coordinates of k are in the reciprocal axes of the conventional cell.", "The remaining notes are on the crystal's structure and ground state.", "The gap in r²SCAN is typically 20 to 30% too narrow, by our tests."], "structure": {"cell": {"a": 6.481, "b": 10.991, "c": 6.476, "beta": 107.17}, "sites": [["Cs", "2a", 0, 0, 0], ["Rb", "4g", 0, 0.3324, 0], ["K", "4h", 0, 0.1661, 0.5], ["Re", "2d", 0, 0.5, 0.5], ["O", "4i", 0.3188, 0, 0.684], ["O", "8j", 0.1747, 0.3777, 0.6736]], "relaxed_in": "r²SCAN", "starting_structure": "a calculated one from the Open Quantum Materials Database"}, "values": {"r²SCAN_gap_without_the_coupling_eV": 2.7, "r²SCAN_gap_with_the_coupling_eV": 2.64, "valence_top_at": "near k = (0.39, 0.59, 0.13)", "conduction_bottom_at": "zone-boundary point k = (0.5, 0.5, −0.5)", "valence_spin_splitting_meV": 0, "valence_spin_splitting_coefficient_α_eV_Å": 0, "conduction_spin_splitting_meV": 0, "conduction_spin_splitting_coefficient_α_eV_Å": 0}, "ground_state": {"method": "r²SCAN", "program": "dft", "energy_above_hull_meV_per_atom": 9, "magnetic_order": "none"}, "notes_on_the_results": {"notes": ["Without the coupling, the valence edge at the zone-boundary point k = (0.5, 0.5, 0) has three levels within 180 meV. With it, the second pair of levels there lies 112 meV lower than the first, and the third 181 meV lower. The closest fit to one threefold level has a split-off energy of 15 meV. That doesn't count as a value, since unrelated levels can fit so small an energy by chance.", "Without the coupling, the conduction edge isn't a threefold level that lies clear of the other bands, so it gets no split-off energy."]}, "run_times": {"this_property": ["r²SCAN+SOC single point with band energies (12 atoms, 45 k-points, with a search for the band edges over many further k-points): 19 s on 16 vCPUs (Intel Xeon)."]}}